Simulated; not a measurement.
{"formula": "CaScAlSiO6", "space_group": "C2", "property": "orbital make-up of the electronic states", "method": {"name": "r²SCAN, with Löwdin's projections of the states", "program": "our DFT code", "known_error": "In our tests on 61 crystals, our DFT code and VASP agreed within 0.05 eV on a centre and 1 point on a share nine times in ten, but another choice of orbitals often changes a share by 10 to 60% of itself, and typically moves a centre by 0.1 eV, or by 0.3 for an early metal's d and 0.7 for a metal's p."}, "notes": ["Our DFT code projects the states on free atoms' orbitals, made orthogonal by Löwdin's method, and our own script averages over energy, so counts and shares are approximate.", "A shell's centre is the mean energy of the middle 80% of its filled states, over all its element's atoms, and its marks are the means around their 10% and 90% points. Its count includes its share of the bonds, so a formally empty shell has one too.", "What a shell has below the lowest energy that is counted, as in the 2s bands of N, O and F, is left out, so its count can be short.", "Energies are from the valence-band top, and states are counted down to −12 eV. A shell may have gaps between its marks, so its centre is a mean and needn't be a level. Weight in a distant band can pull a mark far out, and the centre too.", "The shares of the highest filled and the lowest empty state are means over any states that are degenerate with them. Those within 0.3 eV can differ, since a flatter band nearby can outweigh that state.", "The rest of the states lies in shells that aren't named, such as most elements' outer s, or in no orbital, as between the atoms. Most metals' empty p shells aren't projected on, so their neighbours' counts and shares take in part of that weight.", "The empty d shell of Ca is projected on for the shares, and not for the counts.", "The d shells of Ca and Sc are wide enough to take in part of the neighbours' states, so their weight in the filled states can be too high.", "The remaining notes are on the crystal's structure and ground state.", "The gap in r²SCAN is typically 20 to 30% too narrow, by our tests."], "values": {"filled_shells": {"Sc 3d": {"electrons_per_atom": 1.2, "centre_eV": -2.55, "lower_mark_eV": -4.5, "upper_mark_eV": -0.9}, "Al 3p": {"electrons_per_atom": 0.7, "centre_eV": -3.26, "lower_mark_eV": -5.4, "upper_mark_eV": -1.2}, "Si 3p": {"electrons_per_atom": 0.9, "centre_eV": -4.3, "lower_mark_eV": -5.2, "upper_mark_eV": -2.4}, "O 2p": {"electrons_per_atom": 5.2, "centre_eV": -2.3, "lower_mark_eV": -5.0, "upper_mark_eV": -0.6}}, "shares_within_0.3_eV_of_the_valence_band_top_percent": {"O 2p": 95, "Al 3p": 1, "Ca 3d": 1, "Sc 3d": 1, "the rest": 2}, "shares_within_0.3_eV_of_the_conduction_band_bottom_percent": {"Sc 3d": 83, "O 2p": 8, "Ca 3d": 4, "Si 3p": 1, "Al 3p": 1, "the rest": 3}, "shares_of_the_highest_filled_state_percent": {"O 2p": 95, "Al 3p": 1, "Sc 3d": 1, "Ca 3d": 1, "the rest": 2}, "shares_of_the_lowest_empty_state_percent": {"Sc 3d": 81, "O 2p": 7, "Ca 3d": 5, "Al 3p": 2, "Si 3p": 1, "the rest": 4}}, "structure": {"cell": {"a": 9.913, "b": 8.987, "c": 5.466, "beta": 106.07}, "sites": [["Ca", "2a", 0, 0, 0], ["Ca", "2b", 0, 0.3779, 0.5], ["Sc", "2a", 0, 0.5903, 0], ["Sc", "2b", 0, 0.7828, 0.5], ["Al", "4c", 0.2109, 0.094, 0.5172], ["Si", "4c", 0.2071, 0.2777, 0.0146], ["O", "4c", 0.1062, 0.5935, 0.3822], ["O", "4c", 0.121, 0.7755, 0.8963], ["O", "4c", 0.1291, 0.9283, 0.4081], ["O", "4c", 0.1386, 0.4386, 0.9254], ["O", "4c", 0.146, 0.1709, 0.7626], ["O", "4c", 0.1475, 0.2117, 0.2439]], "relaxed_in": "r²SCAN", "starting_structure": "a calculated one from the Alexandria database"}, "ground_state": {"method": "r²SCAN", "program": "our DFT code", "energy_above_hull_meV_per_atom": 12, "magnetic_order": "none"}, "run_times": {"this_property": ["Our DFT code, r²SCAN single point with density of states, 2 runs (20 atoms, 80 k-points, 891-point k-mesh for the density of states): 53 to 56 s each on 16 vCPUs (AMD EPYC).", "Of these, the runs added for the analysis of the shells (methods run: r²SCAN) used 15 vCPU-minutes.", "Of these, the runs added for the analysis of the band edges (methods run: r²SCAN) used 14 vCPU-minutes.", "A calculation may also rest on runs that weren't added for it."]}}